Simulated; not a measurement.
{"formula": "MnCoSi2", "space_group": "P4/mmm", "property": "relaxed structure and formation energy", "method": {"name": "r²SCAN", "program": "dft", "known_error": "On magnetic metals in our tests, it missed measured formation enthalpies by 0.08 eV per atom and volumes by 2% on average. Its competing phases and elements may have used any of our builds. Put on one zero, their energies agreed within 0.13 meV per atom in nine of ten, but about one magnetic run in fifty ended in another state."}, "notes": ["A learned potential took the relaxation's first steps, and DFT finished it. No distortion of lower symmetry was looked for, except any that an order of spins or orbitals brings, so the crystal may be unstable against one.", "The hull is built from a list of measured and predicted phases of these elements, in the same method. Most of those were relaxed by a learned potential and then loosely by DFT, which in a few left the potential's cell as it was.", "In our tests the cohesive energies of 22 transition metals missed by 0.4 eV per atom on average, and a compound carries its elements' errors in proportion.", "The states at the Fermi level are averaged over about 0.1 eV.", "The formation energy is relative to antiferromagnetic δ-Mn (lower in r²SCAN than its usual form), ferromagnetic fcc Co (lower in r²SCAN than its usual form) and diamond Si.", "r²SCAN puts the magnetic metals Cr, Fe and Co too low in energy beside many of their compounds, so one that has been made can seem unstable, most of all where that element is among its competing phases. In our tests, the formation energies of CoSb, Co₂P, Zr₂Co, HfCo₂, FeGe, FeSi and Cr₃Si lay about 0.1 to 0.2 eV per atom above measured ones, but those of Pt's alloys with Cr or Fe (CrPt₃, FePt, FePt₃ and Fe₃Pt) lay about as far below."], "caution": "Some of these results are doubtful; see the notes after them.", "values": {"formation_energy_eV_per_atom": -0.317, "energy_above_hull_meV_per_atom": 99, "cohesive_energy_eV_per_atom": 4.64, "band_gap_eV": 0.0, "states_at_fermi_level_per_eV_per_atom": 0.15, "unenhanced_sommerfeld_coefficient_mJ_per_K2_per_mol_of_atoms": 0.36, "density_g_per_cm3": 6.82, "volume_Å3_per_atom": 10.35, "magnetic_order": "ferromagnetic", "kind_of_order_is_decided_in_this_method": false, "net_moment_μB_per_formula_unit": 0.14, "dimensions_of_bonding": 3, "is_polar": false, "nearest_neighbours_Å": {"Co–Si": 2.38, "Mn–Si": 2.38}, "neighbours": {"Mn": "8 Si at 2.38 Å, 4 Co at 2.73 Å and 2 Mn at 2.79 Å", "Co": "8 Si at 2.38 Å, 4 Mn at 2.73 Å and 2 Co at 2.79 Å", "Si": "4 Mn at 2.38 Å, 4 Co at 2.38 Å and 6 Si (4 at 2.73 and 2 at 2.79 Å)"}, "lowest_mixture_of_other_formulas": [{"formula": "Mn5Si3", "space_group": "P6_3/mcm", "share_of_atoms": 0.4, "formation_energy_eV_per_atom": -0.378, "structure_is_from": "the Materials Project"}, {"formula": "CoSi2", "space_group": "Fm-3m", "share_of_atoms": 0.3, "formation_energy_eV_per_atom": -0.401, "structure_is_from": "the Materials Project"}, {"formula": "CoSi", "space_group": "P2_13", "share_of_atoms": 0.3, "formation_energy_eV_per_atom": -0.479, "structure_is_from": "the Materials Project"}], "energy_above_that_mixture_meV_per_atom": 99}, "structure": {"cell": {"a": 3.854, "c": 2.788}, "sites": [["Mn", "1a", 0, 0, 0], ["Co", "1c", 0.5, 0.5, 0], ["Si", "2e", 0, 0.5, 0.5]], "relaxed_in": "r²SCAN", "before_relaxation": {"source": "a calculated one from the Alexandria database", "space_group": "P4/mmm", "cell": {"a": 3.891, "c": 2.83}, "sites": [["Mn", "1a", 0, 0, 0], ["Co", "1c", 0.5, 0.5, 0], ["Si", "2e", 0, 0.5, 0.5]]}}, "notes_on_the_results": {"notes": ["Another structure of this formula, one from the Materials Project in space group P2_1, lies 47 meV per atom below the crystal. That structure has a formation energy of −0.364 eV per atom and 11.1 Å³ per atom, and is listed with 8 atoms in its primitive cell. On its own mesh of k-points, that structure's gap is zero in r²SCAN.", "The magnetic order is undecided, since the lowest states are too close to rank with confidence. DFT often gives a metal weak moments that the real one lacks, so this one's may not be real.", "Its electrons could fill whole bands, but these overlap the next by at least 1.49 eV."]}, "run_times": {"relaxation_and_ground_state": ["The learned potential PET-OMat, first guess at the structure, which DFT may not use (4 atoms): 8 s on 4 vCPUs (Intel Xeon).", "r²SCAN single point, 43 runs: from 3 s (4 atoms, 200 k-points, spin-polarised) to 35 s (8 atoms, 1,078 k-points, spin-polarised) on 4 vCPUs (AMD EPYC), summing to 6.9 min.", "r²SCAN single point, 4 runs (spin-polarised): from 10 s (16 atoms, 256 k-points, light settings) to 23 s (8 atoms, 2,448 k-points) on 16 vCPUs (AMD EPYC), summing to 63 s.", "r²SCAN relaxation, 3 runs (4 atoms): from 12 s (882 k-points, 6 steps) to 20 s (784 k-points, spin-polarised, 7 steps) on 4 vCPUs (AMD EPYC), summing to 50 s.", "r²SCAN relaxation, 11 runs: from 9 s (4 atoms, 4,896 k-points, 4 steps) to 40 s (8 atoms, 2,448 k-points, spin-polarised, 4 steps) on 16 vCPUs (AMD EPYC), summing to 3.2 min.", "r²SCAN single point, 2 runs (spin-polarised, light settings): 13 s (8 atoms, 512 k-points) and 1.9 min (16 atoms, 256 k-points) on 4 vCPUs (AMD EPYC).", "r²SCAN single point with band energies (4 atoms, 4,896 k-points, bands at 420 k-points, spin-polarised): 10 s on 16 vCPUs (AMD EPYC).", "Together these used 1.8 vCPU-hours."]}}